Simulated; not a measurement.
{"formula": "ZnGeAsP", "space_group": "Cc", "property": "point defect", "of": {"defect": "P vacancy"}, "method": {"name": "HSE06 supercell at one k-point, with the atoms held where r²SCAN left them after a search in PBEsol, and corrected for its size", "program": "VASP 6.6.1, with our DFT code for the band gap and the permittivities, and pydefect 0.10.1 for the correction", "known_error": "Seven anion vacancies' levels were 0.5 eV from measured ones on average."}, "notes": ["Charges from +3 to −3 were calculated, in a supercell of 48 atoms whose images lie 10.3 Å apart. There, at one mean-value k-point, away from Γ, VASP relaxed 19 defect structures with PBEsol, and then, with r²SCAN, the best at each charge that the defect held. A relaxation stops, often at its first step in the second functional, once it is predicted to gain under 4 meV more in the first or 8 meV in the second, and that gain is counted. One that runs out of steps may have up to 50 meV left. The size correction (after Kumagai and Oba) uses a static permittivity of 13.3 to 13.7 by axis.", "The remaining notes are on the crystal's structure and ground state.", "The gap in r²SCAN is typically 20 to 30% too narrow, by our tests."], "caution": "Some of these results are doubtful; see the notes after them.", "structure": {"cell": {"a": 7.87, "b": 7.863, "c": 6.72, "beta": 125.5}, "sites": [["Zn", "4a", 0, 0.1345, 0], ["Ge", "4a", 0.0136, 0.3798, 0.5001], ["As", "4a", 0.1341, 0.1245, 0.7501], ["P", "4a", 0.1317, 0.3781, 0.2505]], "relaxed_in": "r²SCAN", "starting_structure": "a calculated one from the Open Quantum Materials Database"}, "values": {"host_band_gap_eV": 1.61, "stable_charges": [1, 0, -1, -3], "transition_levels": [{"charges": "+1/0", "above_valence_band_eV": 0.51, "below_conduction_band_eV": 1.1}, {"charges": "0/-1", "above_valence_band_eV": 0.79, "below_conduction_band_eV": 0.82}, {"charges": "-1/-3", "above_valence_band_eV": 1.6, "below_conduction_band_eV": 0.01}]}, "ground_state": {"method": "r²SCAN", "program": "our DFT code", "energy_above_hull_meV_per_atom": 3, "magnetic_order": "none"}, "notes_on_the_results": {"notes": ["VASP then ran HSE06 on five of the defect's structures and on the perfect cell, with the atoms held. Those are the states that were stable in r²SCAN or might become so, and the hybrid hasn't tested any other charge. The valence-band top is the perfect cell's highest level, moved by r²SCAN's step from its k-point to the true top, and the gap of 1.6 eV is HSE06's by our DFT code.", "As the Fermi level rises through the gap, the defect's charge goes from +1 to 0, then −1, then −3. (+1/0) lies 0.51 eV above the valence-band top and 1.10 eV below the conduction-band bottom. (0/−1) lies 0.79 eV above the valence-band top and 0.82 eV below the conduction-band bottom. (−1/−3) lies 1.60 eV above the valence-band top and 0.01 eV below the conduction-band bottom. It takes more than one electron at once (negative U), and there the charge −2 lies 0.13 eV higher.", "Counting from the valence-band top, the study from r²SCAN's energies, in the same gap, has (+1/0) at 0.53 eV; (0/−1) at 0.81 eV; (−1/−3) at 1.47 eV.", "At a charge of +1, its 2 nearest Ge (at first 2.34 Å away) move about 0.2 Å inwards, and its 2 nearest Zn (at first 2.36 Å away) move about 0.35 Å outwards. At a charge of 0, with one unpaired electron and 58% of the atoms' spin on two Ge, one As and one P, its 2 nearest Ge (at first 2.34 Å away) move about 0.25 Å inwards, and its 2 nearest Zn (at first 2.36 Å away) move about 0.35 Å outwards. At a charge of −1, its 2 nearest Ge (at first 2.34 Å away) move about 0.35 Å inwards, and its 2 nearest Zn (at first 2.36 Å away) move about 0.25 Å outwards. At a charge of −3, one Ge atom nearby moves 1.9 Å, into the empty site, and then has 2 Zn at 2.44 to 2.52 Å, 1 Ge at 2.50 Å and 1 As at 2.81 Å.", "That near the conduction-band bottom, and at so high a charge, (−1/−3) may not lie in the gap at all, given the error of the correction for the cell's size.", "At a charge of −3 it has in effect become Ge on P's site beside a vacancy of Ge. No barrier to that change was calculated, so a plain vacancy may persist, with other levels. Only the nearest neighbours are listed, so longer bonds may be left out."]}, "run_times": {"this_property": ["Our DFT code, r²SCAN single point (8 atoms, 60 k-points): 8 s on 4 vCPUs (AMD EPYC).", "Our DFT code, HSE06 single point with band energies (8 atoms, 100 k-points, bands at 3 k-points): 98 s on 16 vCPUs (AMD EPYC).", "Our DFT code, r²SCAN single point with band energies (8 atoms, 128 k-points, bands at 4 k-points): 13 s on 4 vCPUs (AMD EPYC).", "Our DFT code, r²SCAN DFPT Γ-point phonons, permittivity and Born charges with their ground state (8 atoms, 128 k-points, 432-point k-mesh for the density and further k-points of its own for the field's response): 1.7 min on 16 vCPUs (AMD EPYC).", "pydefect, finite-size charge corrections, 24 runs: 2 to 3 s each on 4 vCPUs, summing to 54 s.", "Its runs, timed or not, include those on the perfect crystal, and the semilocal search for the defect's structures."]}}